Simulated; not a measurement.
{"formula": "Sr2InSbTe5", "space_group": "Cmc2_1", "property": "band gap", "method": {"name": "HSE06, without phonons or spin–orbit coupling, but for the values that name the coupling", "program": "dft", "known_error": "In our tests on 150 semiconductors to which it gave 1 to 4 eV, HSE06 missed the measured gap by 0.3 eV on average, and was up to about 1 eV too narrow in ionic ones."}, "notes": ["HSE06's band edges were sought on its k-mesh, at points where the ground state's bands lie at or near their edges, and where its own levels pointed to a narrower gap. So a place that symmetry doesn't fix is usually taken from those bands, and is only rough.", "The change that spin–orbit coupling makes to the gap is from HSE06 made self-consistent with it.", "In our tests on 16 gaps under 4 eV, HSE06 with the coupling was 0.2 eV narrower than measured on average, and it can be 1 eV narrower in an ionic crystal.", "Coordinates of k are in the reciprocal axes of the conventional cell."], "values": {"band_gap_eV": 1.17, "gap_type": "indirect", "valence_top_at": "near k = (0.24, 0.83, 0)", "conduction_bottom_at": "Γ", "least_direct_gap_eV": 1.46, "least_direct_gap_at": "Γ", "band_gap_with_spin_orbit_eV": 1.08, "least_direct_gap_with_spin_orbit_eV": 1.3}, "structure": {"cell": {"a": 4.462, "b": 19.882, "c": 13.772}, "sites": [["Sr", "4a", 0, 0.1114, 0], ["Sr", "4a", 0, 0.1277, 0.3703], ["In", "4a", 0, 0.4361, 0.2382], ["Sb", "4a", 0, 0.216, 0.6605], ["Te", "4a", 0, 0.048, 0.6178], ["Te", "4a", 0, 0.2799, 0.0119], ["Te", "4a", 0, 0.3056, 0.3228], ["Te", "4a", 0, 0.3594, 0.6824], ["Te", "4a", 0, 0.4959, 0.9115]], "relaxed_in": "r²SCAN+rVV10", "starting_structure": "a calculated one from the Alexandria database"}, "ground_state": {"method": "r²SCAN+rVV10", "program": "dft", "energy_above_hull_meV_per_atom": 17, "band_gap_eV": 0.92, "band_gap_with_spin_orbit_eV": 0.86, "magnetic_order": "none"}, "run_times": {"this_property": ["HSE06 single point with band energies (18 atoms, 24 k-points, bands at 7 k-points): 60 s on 32 vCPUs (AMD EPYC).", "HSE06 single point with band energies (18 atoms, 10 k-points, bands at 1 k-point): 24 s on 16 vCPUs (AMD EPYC).", "HSE06+SOC single point with band energies (18 atoms, 10 k-points, bands at 1 k-point): 1.7 min on 32 vCPUs (AMD EPYC).", "Together these used 94 vCPU-minutes."]}}